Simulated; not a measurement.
{"formula": "K3Ba2US6", "space_group": "C2/m", "property": "phonon spectrum", "method": {"name": "harmonic phonons by finite displacements in r²SCAN+rVV10", "program": "The DFT code for the forces and phonopy 4.13 for the interpolation, with our own scripts for the force constants and sums", "known_error": "In our tests of r²SCAN on magnetic insulators, mostly with a U, the highest optical frequency at Γ, without any longitudinal shift, was typically 1% from the measured one and at worst 35% (17 crystals), and the entropy, which lacks the spins' part, up to 22% too low (4)."}, "notes": ["The force constants are from frozen waves at 6 distinct wavevectors, on a superlattice that is at least 15 Å across.", "The LO–TO splitting is from Born charges and ε∞ found by perturbation theory with PBEsol+U, on the crystal as relaxed in PBEsol+U, with a U of 4 eV on uranium, so the longitudinal modes and the highest frequency are less sure than the rest.", "The sums over the modes are given whether or not the crystal survives to each temperature, and leave out anharmonicity, thermal expansion and the spins' part.", "An instability between the calculated wavevectors could be missed, as could a weak one to a uniform strain.", "The Debye temperature is that of a Debye spectrum with the same mean frequency, and can lie far from the usual one, which rests on the sound waves.", "The dispersion's lines are in the reciprocal axes of the conventional cell, and run from Γ up to the wave that doubles the primitive cell. A point with * is interpolated, which is least sure for the lowest branches, and can make a real mode imaginary. At ζ = 0 the longitudinal modes have their shift for that direction.", "Wavevectors q are in the reciprocal axes of the conventional cell. After ≡ comes the shortest equivalent one.", "The vibrations are calculated without spin–orbit coupling, which can shift them with such heavy atoms.", "The remaining notes are on the crystal's structure and ground state.", "A partly filled 5f shell has several states in r²SCAN, and a calculation can end in one that is up to 0.1 eV per atom above the lowest, with another gap and another ranking of the magnetic orders.", "The ground state's moments on uranium are the spins alone, without the orbital moments that spin–orbit coupling brings. The real moments on uranium, and their order, may be quite different, or they may vanish.", "r²SCAN puts the filled 5f levels of uranium too high and the empty ones too low, so the real gap may be much wider than r²SCAN's.", "With spin–orbit coupling a gap in r²SCAN+rVV10 is usually too narrow, so it needn't be nearer the real one than the gap without.", "r²SCAN+rVV10 can choose the wrong magnetic order, or give one to a crystal that really has none."], "caution": "The crystal's structure or ground state is in some doubt; see the notes after the results.", "structure": {"cell": {"a": 7.605, "b": 13.149, "c": 7.623, "beta": 109.74}, "sites": [["K", "2a", 0, 0, 0], ["K", "4g", 0, 0.3306, 0], ["Ba", "4h", 0, 0.1663, 0.5], ["U", "2d", 0, 0.5, 0.5], ["S", "4i", 0.2856, 0, 0.7104], ["S", "8j", 0.2152, 0.3561, 0.714]], "relaxed_in": "r²SCAN+rVV10", "starting_structure": "a calculated one from the Alexandria database"}, "values": {"has_imaginary_modes": false, "highest_frequency_cm-1": 309, "optical_frequencies_at_gamma_cm-1": [55, 59, 77, 93, 94, 94, 100, 108, 110, 111, 114, 126, 132, 135, 153, 171, 172, 176, 190, 191, 197, 200, 205, 206, 206, 207, 214, 219, 222, 230, 230, 243, 304], "frequencies_at_zone_boundary_cm-1": {"q = (0, 0, 1/2)": [35, 38, 57, 57, 59, 77, 82, 91, 97, 104, 107, 108, 108, 118, 121, 130, 136, 142, 170, 177, 185, 190, 192, 194, 194, 204, 205, 205, 209, 213, 219, 229, 237, 241, 282, 306], "q = (1, 0, 0) ≡ (0, 1, 0)": [43, 49, 54, 55, 70, 73, 74, 81, 92, 93, 102, 103, 115, 117, 120, 133, 140, 152, 170, 172, 175, 187, 191, 192, 202, 204, 208, 209, 212, 213, 220, 230, 243, 246, 281, 307], "q = (1/2, 1/2, 0)": [45, 49, 56, 62, 70, 74, 76, 90, 91, 95, 98, 104, 111, 120, 121, 132, 140, 144, 171, 174, 182, 185, 189, 193, 199, 205, 205, 209, 210, 216, 228, 229, 238, 246, 280, 307], "q = (1, 0, 1/2) ≡ (0, 1, 1/2)": [45, 51, 57, 62, 74, 74, 79, 82, 85, 90, 98, 109, 112, 119, 121, 130, 132, 151, 167, 179, 184, 185, 190, 195, 197, 200, 208, 208, 210, 216, 232, 240, 244, 253, 256, 306], "q = (1/2, 1/2, 1/2)": [45, 48, 55, 60, 64, 73, 74, 85, 87, 93, 97, 102, 110, 112, 126, 140, 143, 146, 167, 173, 176, 188, 194, 197, 200, 202, 206, 208, 211, 214, 228, 236, 240, 246, 272, 307]}, "dispersion_cm-1": {"(ζ, 0, 0)": {"ζ = 0": [0, 0, 0, 57, 59, 79, 93, 94, 95, 102, 108, 110, 114, 116, 126, 132, 135, 156, 171, 172, 176, 190, 194, 197, 204, 205, 206, 207, 214, 214, 219, 222, 230, 240, 293, 304], "ζ = 1/2*": [46, 54, 57, 60, 69, 73, 74, 88, 90, 95, 103, 107, 112, 113, 120, 132, 141, 144, 171, 174, 181, 185, 191, 192, 197, 204, 205, 210, 214, 218, 220, 224, 241, 250, 280, 307], "ζ = 1": [43, 49, 54, 55, 70, 73, 74, 81, 92, 93, 102, 103, 115, 117, 120, 133, 140, 152, 170, 172, 175, 187, 191, 192, 202, 204, 208, 209, 212, 213, 220, 230, 243, 246, 281, 307]}, "(0, ζ, 0)": {"ζ = 0": [0, 0, 0, 55, 59, 77, 94, 94, 95, 100, 110, 111, 111, 114, 132, 133, 135, 153, 171, 172, 176, 190, 191, 200, 205, 205, 206, 206, 214, 215, 219, 222, 230, 243, 290, 304], "ζ = 1/2*": [24, 31, 50, 50, 63, 73, 87, 89, 96, 99, 100, 102, 111, 118, 131, 133, 138, 152, 171, 172, 175, 190, 191, 194, 200, 205, 207, 210, 214, 214, 220, 230, 234, 243, 286, 306], "ζ = 1": [43, 49, 54, 55, 70, 73, 74, 81, 92, 93, 102, 103, 115, 117, 120, 133, 140, 152, 170, 172, 175, 187, 191, 192, 202, 204, 208, 209, 212, 213, 220, 230, 243, 246, 281, 307]}, "(0, 0, ζ)": {"ζ = 0": [0, 0, 0, 59, 59, 80, 93, 94, 95, 101, 108, 110, 112, 114, 126, 132, 136, 162, 171, 172, 176, 190, 192, 197, 200, 205, 206, 207, 213, 214, 219, 222, 230, 237, 283, 304], "ζ = 1/4*": [23, 25, 38, 59, 59, 78, 88, 95, 96, 100, 106, 109, 110, 116, 124, 134, 134, 152, 172, 174, 178, 191, 193, 196, 197, 204, 206, 206, 209, 214, 219, 229, 234, 237, 283, 305], "ζ = 1/2": [35, 38, 57, 57, 59, 77, 82, 91, 97, 104, 107, 108, 108, 118, 121, 130, 136, 142, 170, 177, 185, 190, 192, 194, 194, 204, 205, 205, 209, 213, 219, 229, 237, 241, 282, 306]}}, "density_of_states": {"bin_width_cm-1": 20, "percent_of_modes": [0, 2, 8, 8, 11, 10, 7, 4, 7, 12, 14, 8, 3, 2, 1, 3]}, "mean_frequency_cm-1": 154, "mean_frequency_by_element_cm-1": {"K": 115, "Ba": 93, "U": 113, "S": 200}, "debye_temperature_of_the_mean_frequency_K": 295, "widest_gap_cm-1": 8, "branch_groups": [{"branches": 35, "range_cm-1": [0, 296], "kinetic_energy_percent": {"S": 49, "K": 26, "Ba": 17}}, {"branches": 1, "range_cm-1": [304, 309], "kinetic_energy_percent": {"S": 98}}], "zero_point_energy_meV_per_atom": 28.6, "vibrational_free_energy_meV_per_atom": {"50 K": 28, "100 K": 23, "200 K": 2, "298 K": -31, "600 K": -174, "1000 K": -423}, "vibrational_entropy_J_per_K_mol_atoms": {"50 K": 4.7, "100 K": 13.4, "200 K": 27.1, "298 K": 36.3, "600 K": 53.2, "1000 K": 65.9}, "isochoric_heat_capacity_J_per_K_mol_atoms": {"50 K": 8.4, "100 K": 16.7, "200 K": 22.2, "298 K": 23.6, "600 K": 24.6, "1000 K": 24.8}, "isochoric_specific_heat_at_298_K_J_per_g_K": 0.345, "mean_on_site_force_constant_N_per_m": {"K": 34, "Ba": 85, "U": 256, "S": 81}, "rms_displacement_along_one_axis_at_298_K_Å": {"K": 0.151, "Ba": 0.108, "U": 0.087, "S": 0.11}, "rms_displacement_along_one_axis_at_0_K_Å": {"K": 0.066, "Ba": 0.04, "U": 0.031, "S": 0.056}, "rms_displacement_by_axis_at_298_K_Å": {"K": {"a": 0.168, "b": 0.145, "c": 0.149}, "Ba": {"a": 0.096, "b": 0.095, "c": 0.126}, "U": {"a": 0.083, "b": 0.082, "c": 0.094}, "S": {"a": 0.108, "b": 0.108, "c": 0.112}}}, "ground_state": {"method": "r²SCAN+rVV10", "program": "dft", "energy_above_hull_meV_per_atom": 0, "magnetic_order": "antiferromagnetic", "kind_of_order_is_decided_in_this_method": false}, "notes_on_the_results": {"notes": ["The optical frequencies at Γ are without the shift of the longitudinal modes, which takes none above the highest.", "The zone's boundary is listed only where a wave doubles the cell. The softest mode there has 39% of its kinetic energy on Ba, 36% on U and 23% on S, and moves the atoms mostly along b.", "The forces are those of its calculated antiferromagnetic order at 0 K.", "The remaining notes are on the crystal's structure and ground state.", "The magnetic order is undecided, since the lowest states are too close to rank with confidence. The spins lie 7.6 Å or more apart and hardly couple, so they would be paramagnetic at all but the lowest temperatures."]}, "run_times": {"this_property": ["r²SCAN+rVV10 single point, 99 runs (spin-polarised): from 2.3 min (24 atoms, 32 k-points) to 24 min (48 atoms, 16 k-points) on 16 vCPUs, summing to 19 h.", "PBEsol+U single point, 4 runs (24 atoms, spin-polarised): from 11 s (8 k-points, light settings) to 58 s (18 k-points) on 4 vCPUs (Intel Xeon), summing to 1.9 min.", "PBEsol+U single point (24 atoms, 60 k-points, spin-polarised): 42 s on 16 vCPUs (Intel Xeon).", "PBEsol+U search for the lowest filling of the orbitals, 2 runs (24 atoms, 4 k-points, spin-polarised, light settings): 9 to 13 s each on 4 vCPUs (Intel Xeon).", "PBEsol+U relaxation (24 atoms, 18 k-points, spin-polarised, 4 steps): 51 s on 16 vCPUs (Intel Xeon).", "PBEsol+U single point with band energies, 2 runs (24 atoms, 60 k-points, spin-polarised): 56 s (bands at 57 k-points) and 65 s (bands at 54 k-points) on 16 vCPUs (Intel Xeon).", "PBEsol+U DFPT permittivity and Born charges with their ground state (24 atoms, 24 k-points, 192-point k-mesh for the field's response in a reduced basis, spin-polarised): 6.3 min on 32 vCPUs (Intel Xeon).", "phonopy, phonon spectrum and thermal properties from given force constants (12 atoms): 4 s on 4 vCPUs (AMD EPYC).", "phonopy, phonon density of states from given force constants (12 atoms): 3 s on 4 vCPUs (AMD EPYC).", "phonopy, phonon dispersion from given force constants (12 atoms): 2 s on 4 vCPUs (AMD EPYC).", "Together these used 307 vCPU-hours."]}}